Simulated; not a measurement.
{"formula": "MgZrO3", "space_group": "R3c", "property": "surface energy and band edges", "of": {"face": "(1 0 -1 1)", "terminations": ["half a plane of O, with O at 0.45 Å and Zr at 0.86 Å beneath it as cut", "half a plane of O, with Mg at 0.40 Å beneath it as cut"]}, "method": {"name": "r²SCAN on a slab", "program": "dft"}, "notes": ["The cut leaves half of one plane on each side, and a face that ends in a whole plane can have very different values.", "The cut breaks 11.4 Mg–O (2.05 to 2.19 Å) and 11.4 Zr–O (2.04 to 2.20 Å) bonds per nm², for the two new faces together.", "The slab's two sides differ, so its energy and stress are their means, and any pair of numbers is in the order of the terminations.", "The slab is bare and stoichiometric. A learned potential (PET-OMat) chose its cut.", "The remaining notes are on the crystal's structure and ground state.", "The gap in r²SCAN is typically 20 to 30% too narrow, by our tests."], "caution": "Some of these results are doubtful; see the notes after them.", "structure": {"cell": {"a": 5.288, "c": 14.237}, "sites": [["Mg", "6a", 0, 0, 0], ["Zr", "6a", 0, 0, 0.2119], ["O", "18b", 0.0326, 0.3642, 0.2724]], "relaxed_in": "r²SCAN", "starting_structure": "a calculated one from the Alexandria database", "slab": {"atoms": 100, "thickness_A": 21.8, "surface_cell": {"a": 5.64, "b": 9.37, "gamma": 94.2}}}, "values": {"mean_surface_energy_J_per_m2": null, "ionisation_energy_eV": null, "electron_affinity_eV": null}, "ground_state": {"method": "r²SCAN", "program": "dft", "energy_above_hull_meV_per_atom": 48, "magnetic_order": "none"}, "notes_on_the_results": {"notes": ["As cut, the slab has an electric field inside, from a polar cut or from charge that passes between its sides, and it wasn't relaxed. Another termination of this face needn't have one. Such a field tilts a slab's levels, and makes its energy depend on its thickness. So its figures are unreliable, and none is given as a value.", "The remaining notes are on the crystal's structure and ground state.", "Learned potentials relaxed some other structures of this formula and put them higher, and DFT didn't calculate them, so one may still be lower."], "on_the_method": {"known_error": "None applies, since it gives no value."}}, "run_times": {"this_property": ["The learned potential PET-OMat, first guess at the structure, which DFT may not use (10 atoms): 12 s on 4 vCPUs (AMD EPYC).", "The learned potential PET-OMat, screening and relaxations of candidate slabs, 5 runs (at most 128 atoms): from 67 s (1 face) to 6.2 min (13 faces) on 16 vCPUs, summing to 13 min.", "r²SCAN relaxation in a fixed cell, 2 runs (9 k-points, cell with vacuum): 2.8 min (40 atoms, 6 steps) and 4.4 min (60 atoms, 7 steps) on 4 vCPUs.", "r²SCAN relaxation in a fixed cell (40 atoms, 9 k-points, cell with vacuum, 5 steps): 4 s on one H100 GPU.", "r²SCAN single point, 10 runs: from 6 s (10 atoms, 96 k-points) to 4.8 min (20 atoms, 1,008 k-points) on 4 vCPUs, summing to 17 min.", "r²SCAN single point, 2 runs (cell with vacuum): 23 s (50 atoms, 16 k-points) and 4.9 min (120 atoms, 42 k-points) on 16 vCPUs (AMD EPYC).", "r²SCAN single point with band energies (60 atoms, 12 k-points, bands at 29 k-points, cell with vacuum): 5 s on one H100 GPU.", "r²SCAN single point with band energies (10 atoms, 4×4×4 k-mesh, bands at 1 k-point): 4 s on 4 vCPUs (AMD EPYC).", "HSE06 single point with band energies (10 atoms, 4×4×4 k-mesh, bands at 5 k-points): 12 s on 16 vCPUs (AMD EPYC).", "r²SCAN single point, 5 runs: from 10 s (10 atoms, 96 k-points) to 22 s (40 atoms, 6 k-points, cell with vacuum) on 4 vCPUs (AMD EPYC), summing to 83 s.", "r²SCAN single point, 10 runs: from 24 s (50 atoms, 16 k-points, cell with vacuum) to 5.1 min (100 atoms, 60 k-points, cell with vacuum) on 16 vCPUs (AMD EPYC), summing to 13 min.", "HSE06 single point, 2 runs (40 atoms, 6 k-points, cell with vacuum): 49 to 65 s each on 16 vCPUs (AMD EPYC).", "r²SCAN relaxation in a fixed cell (60 atoms, 9 k-points, cell with vacuum, 5 steps): 25 s on 16 vCPUs (AMD EPYC).", "r²SCAN single point with band energies (60 atoms, 12 k-points, bands at 29 k-points, cell with vacuum): 58 s on 16 vCPUs (AMD EPYC).", "Together these used 11 vCPU-hours and 8 s of an H100.", "These runs were for 7 cuts of its faces together."]}}